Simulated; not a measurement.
{"formula": "CaZrV2O7", "space_group": "C2", "property": "magnetic ground state among collinear orders", "method": {"name": "r²SCAN+U (U = 1 eV on V)", "program": "dft", "known_error": "On oxides and halides with a U in our tests, it told rightly whether a magnet has a net moment or is an antiferromagnet in 158 of 184, missed measured ordered moments by 0.3 μB on average, and gave an order to 10 of 11 that really have none. Its competing phases and elements may have used any of our builds. Put on one zero, their energies agreed within 0.13 meV per atom in nine of ten, but about one magnetic run in fifty ended in another state."}, "notes": ["The moments are spins alone, and a site's is that within a sphere whose radius is about 0.4 of its atom's shortest bond.", "A label such as O1 counts that element's sites, in the structure's order.", "A U can give moments to a compound with one d electron that really has none, as it does the metal SrVO₃, and VO₂, whose ions really pair."], "caution": "Some of these results are doubtful; see the notes after them.", "structure": {"cell": {"a": 6.618, "b": 9.144, "c": 5.087, "beta": 100.35}, "sites": [["Ca", "2a", 0, 0, 0], ["Zr", "2a", 0, 0.6185, 0], ["V", "4c", 0.2434, 0.3058, 0.4042], ["O", "2b", 0, 0.2854, 0.5], ["O", "4c", 0.0838, 0.7973, 0.2754], ["O", "4c", 0.2049, 0.4712, 0.2105], ["O", "4c", 0.247, 0.6443, 0.7958]], "relaxed_in": "r²SCAN+U (U = 1 eV on V)", "starting_structure": "a calculated one from the Open Quantum Materials Database"}, "values": {"magnetic_order": "ferromagnetic", "kind_of_order_is_decided_in_this_method": false, "net_moment_μB_per_formula_unit": 2.0, "magnetisation_T": 0.15, "site_moments_μB": {"V": 0.78, "O1": -0.1}, "list_of_orders": [{"order": "parallel spins", "energy_meV_per_magnetic_atom": 0}, {"order": "spins opposed in none of the V–V pairs at 3.36 Å, none at 3.53 Å, all at 4.67 Å and all at 4.75 Å", "energy_meV_per_magnetic_atom": 0.7}, {"order": "spins opposed in none of the V–V pairs at 3.36 Å, none at 3.53 Å, none at 4.67 Å and all at 4.75 Å", "energy_meV_per_magnetic_atom": 0.9}, {"order": "spins opposed in half of the V–V pairs at 3.36 Å, none at 3.53 Å, 1/4 at 4.67 Å and half at 4.75 Å", "energy_meV_per_magnetic_atom": 1.2}, {"order": "spins opposed in all of the V–V pairs at 3.36 Å, all at 3.53 Å, all at 4.67 Å and all at 4.75 Å", "energy_meV_per_magnetic_atom": 67}]}, "ground_state": {"method": "r²SCAN+U", "program": "dft", "energy_above_hull_meV_per_atom": 92}, "notes_on_the_results": {"notes": ["By their coarse meshes of k-points, the list's energies can be several meV off.", "The crystal's relaxation moved far from the starting structure.", "The magnetic order is undecided, since the lowest states are too close to rank with confidence. One of them has opposed spins and no net moment, and the values are for another. The pairs that O bridges at over 140° are V–O–V at 3.53 Å (168°).", "This is the lowest state found from 15 collinear starts. The list's distances and energies, per V, are from rougher runs with fewer k-points, on the structure relaxed from parallel spins. With the full k-points, and relaxed only where that promised a gain, the best other state lies 0.7 meV per V higher. The gap depends on the order: in r²SCAN+U and on the same k-points, another state, with opposed spins and no net moment, has a gap that is 0.23 eV wider. The list leaves out further states, from +1.5 up.", "The electrons with a U may settle in several states, and this is the lowest that a search found in this cell."]}}